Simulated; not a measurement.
{"formula": "PdIrO4", "space_group": "P2/m", "property": "electric field gradients and quadrupole couplings", "method": {"name": "r²SCAN", "program": "dft", "known_error": "These runs use the DFT code's usual PAW data, as the ground state did."}, "notes": ["The gradients are for atoms at rest. Vzz is the tensor's principal value of largest size. A coupling is the size of eQVzz/h, for the isotope's tabulated quadrupole moment Q (Stone, IAEA, INDC(NDS)-0833, 2021). A site's number counts its element's sites in the structure's order.", "Spin–orbit coupling is left out, which can move the gradients at and beside Ir. In our tests it moved some heavy elements' by next to nothing, and Bi's in Bi₂Se₃ by over half.", "The gradients are those of the magnetic state, whose order, uneven filling of the orbitals or slight distortion can give a site a gradient or an asymmetry that the structure's symmetry forbids. Where it makes a site's atoms differ, the largest is given. An NQR line leaves out the hyperfine field of that order, which would split it.", "The gradient at Ir depends on how its open d shell is filled, which spin–orbit coupling, left out here, can change. In our tests on four salts of Fe with nearly degenerate d orbitals, the splittings were mostly 1.6 to 3 times too large.", "The remaining notes are on the crystal's structure and ground state.", "Without a U, r²SCAN can turn an insulating oxide or halide with moments into a metal.", "The magnetic orders were compared without spin–orbit coupling, which is strong on Ir, and can change which is lowest.", "r²SCAN can give a metal moments that are too large, or that the real one lacks, and can choose the wrong order."], "caution": "Some of these results are doubtful; see the notes after them.", "structure": {"cell": {"a": 4.431, "b": 3.162, "c": 4.568, "beta": 90.34}, "sites": [["Pd", "1a", 0, 0, 0], ["Ir", "1h", 0.5, 0.5, 0.5], ["O", "2m", 0.2841, 0, 0.6617], ["O", "2n", 0.2284, 0.5, 0.1719]], "relaxed_in": "r²SCAN", "starting_structure": "a calculated one, made by putting other elements into a structure from the Materials Project or the Crystallography Open Database and relaxing it with the learned potential PET-OMat"}, "values": {"sites": {"Pd": {"Vzz_1e21_V_per_m2": null}, "Ir": {"Vzz_1e21_V_per_m2": 17.4, "asymmetry": 0.32, "Vzz_axis": "at 90° to its shortest bond (to O)", "isotope": "191Ir", "quadrupole_coupling_size_MHz": 343, "highest_NQR_line_MHz": 174}, "O1": {"Vzz_1e21_V_per_m2": -13.1, "asymmetry": 0.22, "isotope": "17O", "quadrupole_coupling_size_MHz": 8.13, "highest_NQR_line_MHz": 2.42}, "O2": {"Vzz_1e21_V_per_m2": -12.3, "asymmetry": 0.08, "isotope": "17O", "quadrupole_coupling_size_MHz": 7.64, "highest_NQR_line_MHz": 2.29}}}, "ground_state": {"method": "r²SCAN", "program": "dft", "energy_above_hull_meV_per_atom": 0, "magnetic_order": "antiferromagnetic"}, "notes_on_the_results": {"notes": ["In 10²¹ V/m², Vzz comes out as +1.73 (asymmetry 0.21) at Pd. That isn't given as a value, since it's what is left of large parts that cancel, on which our codes have disagreed.", "By Löwdin's projections in the DFT code, Ir's d orbitals hold 6.88 electrons, and dxy + dx²−y² − (dxz + dyz)/2 − dz² is −0.15, with z along the axis of Vzz. These counts move charge from anions to cations, so they compare only between sites with like neighbours, and to about 0.03 electron. A positive imbalance makes Vzz more positive, but uneven p orbitals, which aren't counted, often outweigh it.", "The gradient at Ir is less sure than the known error says.", "At O1 and O2, a coarser mesh of k-points may change the gradient by up to a quarter, or by 0.04 × 10²¹ V/m² where it is small.", "The remaining notes are on the crystal's structure and ground state.", "The crystal's relaxation began in space group Cmmm with 6 atoms in the primitive cell, and didn't keep that symmetry.", "Against the structure on which the magnetic orders were first compared, the lowest one's relaxation strains the crystal by up to 1.6% and shifts atoms by up to 0.18 Å."]}, "run_times": {"this_property": ["r²SCAN single point with electric field gradients (12 atoms, 1,400 k-points, spin-polarised): 43 s on 16 vCPUs (Intel Xeon).", "r²SCAN single point with electric field gradients on a coarser k-mesh as a check (12 atoms, 702 k-points, spin-polarised): 50 s on 16 vCPUs (Intel Xeon).", "r²SCAN single point (12 atoms, 640 k-points, spin-polarised): 35 s on 16 vCPUs (AMD EPYC).", "Together these used 34 vCPU-minutes."]}}